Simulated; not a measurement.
{"formula": "(CS2)(S12)", "space_group": "R-3m", "property": "band gap", "method": {"name": "HSE06, without phonons or spin–orbit coupling, but for the values that name the coupling", "program": "dft", "known_error": ""}, "notes": ["Coordinates of k are in the reciprocal axes of the conventional cell."], "values": {"band_gap_eV": 3.34, "gap_type": "indirect", "valence_top_at": "zone-boundary point k = (0.5, 0.5, 0)", "conduction_bottom_at": "zone-boundary point k = (0, 1, 0.5)", "least_direct_gap_eV": 3.5, "least_direct_gap_at": "zone-boundary point k = (0.5, 0.5, 0)", "band_gap_with_spin_orbit_eV": 3.34}, "structure": {"cell": {"a": 10.688, "c": 11.537}, "sites": [["C", "3a", 0, 0, 0], ["S", "6c", 0, 0, 0.1347], ["S", "18g", 0.3091, 0, 0.5], ["S", "18h", 0.1299, 0.8701, 0.5991]], "relaxed_in": "r²SCAN+rVV10", "starting_structure": "a measured one from the Crystallography Open Database"}, "ground_state": {"method": "r²SCAN+rVV10", "program": "dft", "energy_above_hull_meV_per_atom": 65, "band_gap_eV": 2.54, "magnetic_order": "none"}, "notes_on_the_results": {"notes": ["Spin–orbit coupling doesn't change the gap in r²SCAN on this structure, and so is taken not to change HSE06's."]}, "run_times": {"this_property": ["HSE06 single point with band energies (15 atoms, 32 k-points, bands at 1 k-point): 20 s on 16 vCPUs (AMD EPYC).", "r²SCAN single point, 2 runs (15 atoms): 6 s (32 k-points) and 11 s (5×5×5 k-mesh) on 4 vCPUs (Intel Xeon 6975P-C).", "r²SCAN single point with band energies, 2 runs (15 atoms, 32 k-points): 13 s (bands at 43 k-points) and 14 s (bands at 35 k-points) on 4 vCPUs (Intel Xeon 6975P-C).", "r²SCAN+SOC single point with band energies (15 atoms, 32 k-points, with a search for the band edges over many further k-points): 6 s on 16 vCPUs (AMD EPYC).", "Together these used 9.9 vCPU-minutes.", "Of these, the runs added for a study of the band edges with spin–orbit coupling (methods run: r²SCAN, r²SCAN+SOC) used 4.5 vCPU-minutes.", "A calculation may also rest on runs that weren't added for it."]}}